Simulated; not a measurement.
{"formula": "AgCu2AsTe4", "space_group": "I-42m", "property": "band gap", "method": {"name": "HSE06, without phonons or spin–orbit coupling, but for the values that name the coupling", "program": "dft", "known_error": "In our tests on 80 compounds of Cu or Ag, HSE06 missed the measured gap by 0.35 eV on average, and was usually too narrow."}, "notes": ["HSE06's band edges were sought on its k-mesh, at points where the ground state's bands lie at or near their edges, and where its own levels pointed to a narrower gap. So a place that symmetry doesn't fix is usually taken from those bands, and is only rough.", "The change that spin–orbit coupling makes to the gap is from HSE06 made self-consistent with it.", "Coordinates of k are in the reciprocal axes of the conventional cell.", "The remaining notes are on the crystal's structure and ground state.", "r²SCAN+rVV10 puts Cu's and Ag's filled d levels too high, so such a compound's gap is typically 0.6 to 1.1 eV too narrow, and can close."], "caution": "Some of these results are doubtful; see the notes after them.", "structure": {"cell": {"a": 6.131, "c": 11.72}, "sites": [["Ag", "2a", 0, 0, 0], ["Cu", "4d", 0, 0.5, 0.25], ["As", "2b", 0, 0, 0.5], ["Te", "8i", 0.243, 0.243, 0.3622]], "relaxed_in": "r²SCAN+rVV10", "starting_structure": "a calculated one from the Alexandria database"}, "values": {"band_gap_eV": 0.06, "gap_type": "indirect", "valence_top_at": "Γ", "conduction_bottom_at": "near k = (0.46, 0.46, 0.03)", "least_direct_gap_eV": 0.12, "least_direct_gap_at": "Γ", "band_gap_with_spin_orbit_eV": 0.0}, "ground_state": {"method": "r²SCAN+rVV10", "program": "dft", "energy_above_hull_meV_per_atom": 30, "band_gap_eV": 0.0, "band_gap_with_spin_orbit_eV": 0.0, "magnetic_order": "none"}, "notes_on_the_results": {"notes": ["With the coupling, any gap is under 0.05 eV."]}, "run_times": {"this_property": ["HSE06 single point with band energies, 3 runs (8 atoms, 75 k-points): from 44 s (bands at 5 k-points) to 48 s (bands at 3 k-points) on 16 vCPUs (AMD EPYC), summing to 2.3 min.", "HSE06 single point (8 atoms, 75 k-points): 1.8 min on 16 vCPUs (Intel Xeon).", "HSE06+SOC single point with band energies (8 atoms, 75 k-points, bands at 2 k-points): 3.8 min on 32 vCPUs (AMD EPYC).", "Together these used 3.1 vCPU-hours."]}}